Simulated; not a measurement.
{"formula": "SrFeF5", "space_group": "P2_1/c", "property": "band gap and magnetic moments under pressure", "method": {"name": "r²SCAN+U (U = 2.5 eV on Fe), from cells of slightly less and more volume with the shape and atoms relaxed, at 0 K", "program": "dft", "known_error": "In our tests of r²SCAN on nine mostly stiff crystals without moments, the gap's dE/d ln V was on average 1.0 eV from the measured one and its dE/dP 7 meV per GPa, though a soft crystal's error per GPa can be many times that, and those tests say nothing of a magnet's slopes."}, "notes": ["The remaining notes are on the crystal's structure and ground state.", "In our tests on five chlorides and bromides, the gap in r²SCAN with a U was up to 1.5 eV too narrow. We have tested no fluoride, whose gap may be several eV too narrow.", "r²SCAN+U can choose the wrong magnetic order, or give one to a crystal that really has none."], "caution": "Some of these results are doubtful; see the notes after them.", "structure": {"cell": {"a": 7.048, "b": 7.271, "c": 14.697, "beta": 95.29}, "sites": [["Sr", "4e", 0.0003, 0.1526, 0.1381], ["Sr", "4e", 0.3095, 0.1555, 0.4134], ["Fe", "4e", 0.1893, 0.6829, 0.1247], ["Fe", "4e", 0.4933, 0.6186, 0.3384], ["F", "4e", 0.0036, 0.0117, 0.6081], ["F", "4e", 0.0288, 0.6912, 0.7062], ["F", "4e", 0.0412, 0.6755, 0.5338], ["F", "4e", 0.304, 0.0029, 0.9048], ["F", "4e", 0.3133, 0.1614, 0.2432], ["F", "4e", 0.3167, 0.197, 0.0685], ["F", "4e", 0.3167, 0.5526, 0.2291], ["F", "4e", 0.3428, 0.6687, 0.8499], ["F", "4e", 0.3493, 0.5782, 0.0405], ["F", "4e", 0.3927, 0.6348, 0.6464]], "relaxed_in": "r²SCAN+U (U = 2.5 eV on Fe)", "starting_structure": "a measured one from the Crystallography Open Database"}, "values": {"gap_slope_with_pressure_meV_per_GPa": null, "gap_slope_with_log_volume_eV": null, "least_direct_gap_slope_with_log_volume_eV": null, "log_moment_slope_with_log_volume": 0.0, "hydrostatic_bulk_modulus_GPa": 63.3}, "ground_state": {"method": "r²SCAN+U", "program": "dft", "energy_above_hull_meV_per_atom": 0, "band_gap_eV": 3.95, "magnetic_order": "antiferromagnetic"}, "notes_on_the_results": {"notes": ["With 2% less and more volume (steps of 0.02 in ln V), and the shape and atoms relaxed, in the same magnetic order, the pressure changes by +1.32 and −1.21 GPa, which is a bulk modulus of 63.3 GPa. Each 1% of volume changes a by 0.28%, b by 0.39% and c by 0.33%, and the angles too.", "The r²SCAN+U gap changes by −11 meV when squeezed and by +3 meV when stretched. Those make no single slope. The squeezed side alone gives a dE/d ln V of 0.55 eV and the stretched side 0.14, and neither counts as a result.", "The least direct gap changes by −14 meV when squeezed and by +5 meV when stretched. Those make no single slope. The squeezed side alone gives a dE/d ln V of 0.71 eV and the stretched side 0.27, and neither counts as a result.", "The integral of the spin density's size, which is 0.70 μB per atom, changes by −0.01% when squeezed and by +0.01% when stretched, so d ln m/d ln V is 0.00."]}, "run_times": {"this_property": ["r²SCAN+U relaxation in a fixed cell, 7 runs (56 atoms, 60 k-points, spin-polarised): from 3.1 min (3 steps) to 6.3 min (5 steps) on 16 vCPUs (AMD EPYC), summing to 32 min.", "r²SCAN+U single point with band energies, 3 runs (56 atoms, 60 k-points, spin-polarised): from 2.1 min (bands at 24 k-points) to 2.4 min (bands at 25 k-points) on 16 vCPUs (AMD EPYC), summing to 6.7 min.", "Together these used 10 vCPU-hours."]}}